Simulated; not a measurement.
{"formula": "Eu(IO3)2", "space_group": "C2/c", "property": "relaxed structure and formation energy", "method": {"name": "r²SCAN", "program": "our DFT code", "known_error": "On oxides and halides in our tests, it missed measured formation enthalpies by 0.07 eV per atom and volumes by 1% on average. Its competing phases and elements may have used any of our builds. Put on one zero, their energies agreed within 0.13 meV per atom in nine of ten, but about one magnetic run in fifty ended in another state."}, "notes": ["The values with spin–orbit coupling rest on a further run, with no atom moved and the spins started along c. All the others leave it out. In our tests on six compounds, our DFT code and VASP differed by 0.01 eV per atom on average in the coupling's effect on the formation energy.", "The hull is built from a list of measured and predicted phases of these elements, in the same method. Most of those were relaxed by a learned potential and then loosely by DFT, which in a few left the potential's cell as it was.", "A label such as O1 counts that element's sites, in the structure's order.", "r²SCAN can make the volume of a compound of divalent Eu 5% too small.", "r²SCAN can choose the wrong magnetic order in a metal."], "caution": "Some of these results are doubtful; see the notes after them.", "structure": {"cell": {"a": 11.879, "b": 8.009, "c": 7.79, "beta": 126.58}, "sites": [["Eu", "4e", 0, 0.1514, 0.25], ["I", "8f", 0.1828, 0.4662, 0.7156], ["O", "8f", 0.0869, 0.342, 0.0793], ["O", "8f", 0.1363, 0.0387, 0.6358], ["O", "8f", 0.1811, 0.3856, 0.4924]], "relaxed_in": "r²SCAN", "before_relaxation": {"source": "a calculated one from the Open Quantum Materials Database", "space_group": "C2/c", "cell": {"a": 11.681, "b": 7.597, "c": 7.669, "beta": 127.06}, "sites": [["Eu", "4e", 0, 0.142, 0.25], ["I", "8f", 0.1824, 0.4686, 0.7073], ["O", "8f", 0.08, 0.3295, 0.0656], ["O", "8f", 0.1358, 0.058, 0.648], ["O", "8f", 0.1771, 0.3896, 0.4718]]}}, "values": {"formation_energy_eV_per_atom": -1.101, "energy_above_hull_meV_per_atom": 69, "cohesive_energy_eV_per_atom": 3.52, "band_gap_eV": 0.0, "states_at_fermi_level_per_eV_per_atom": 0.45, "unenhanced_sommerfeld_coefficient_mJ_per_K2_per_mol_of_atoms": 1.06, "density_g_per_cm3": 5.6, "volume_Å3_per_atom": 16.53, "magnetic_order": "antiferromagnetic", "kind_of_order_is_decided_in_this_method": false, "net_moment_μB_per_formula_unit": 0.0, "formation_energy_with_spin_orbit_eV_per_atom": -1.089, "band_gap_with_spin_orbit_eV": 0.0, "states_at_fermi_level_with_spin_orbit_per_eV_per_atom": 0.75, "dimensions_of_bonding": 3, "is_polar": false, "nearest_neighbours_Å": {"I–O": 1.82, "Eu–O": 2.58}, "neighbours": {"Eu": "10 O (8 at 2.58 to 2.73 and 2 at 3.07 Å)", "I": "4 O (3 at 1.82 to 1.84 and 1 at 2.47 Å) [IO₃ trigonal pyramid]", "O1": "1 I at 1.83 Å and 1 Eu at 2.61 Å", "O2": "1 I at 1.82 Å and 2 Eu at 2.58 and 2.73 Å", "O3": "2 I at 1.84 and 2.47 Å and 2 Eu at 2.62 and 3.07 Å"}, "lowest_mixture_of_other_formulas": [{"formula": "Eu(IO3)3", "space_group": "P2_1/c", "share_of_atoms": 0.722, "formation_energy_eV_per_atom": -0.918, "structure_is_from": "the Materials Project"}, {"formula": "Eu2IO6", "space_group": "P2_12_12_1", "share_of_atoms": 0.25, "formation_energy_eV_per_atom": -2.028, "structure_is_by_analogy": true}, {"formula": "I2", "share_of_atoms": 0.028}], "energy_above_that_mixture_meV_per_atom": 69}, "notes_on_the_results": {"notes": ["DFT reaches this structure both by itself and after a learned potential has taken the relaxation's first steps. No distortion of lower symmetry was looked for, except any that an order of spins or orbitals brings, so the crystal may be unstable against one.", "The states at the Fermi level are averaged over about 0.1 eV. Its bands overlap so little that this average may be what gives it most of them, so they and the Sommerfeld coefficient are only rough.", "Through its 10 O, Eu shares edges with 4 Eu and 6 I, and corners with 2 I. Through its 4 O, I shares edges with 3 Eu, and corners with 1 Eu and 2 I (I–O–I 131°).", "The formation energy is relative to distorted bcc Eu (antiferromagnetic in r²SCAN), solid I₂ and O₂ molecules.", "Another structure of this formula, one built by analogy with a form of SrI₂O₆, in space group P-1, lies 23 meV per atom below the crystal. That structure has a formation energy of −1.124 eV per atom and 15.3 Å³ per atom, and is listed with 36 atoms in its primitive cell. On its own mesh of k-points, that structure's gap is zero in r²SCAN (a full calculation may find another magnetic order, and a gap that differs by about 1 eV).", "The relaxed crystal is itself among the listed phases, one built by analogy with a form of SrI₂O₆.", "The magnetic order is undecided, since the lowest states are too close to rank with confidence.", "Any gap is under 0.05 eV, as the valence and conduction bands touch or nearly do. r²SCAN puts europium's filled 4f states too high, which often closes a gap. In that functional the crystal's electrons nearly fill whole bands, so the real one may well be a semiconductor.", "Spin–orbit coupling's change in the states at the Fermi level is so large that it may come from a sharp peak in the density of states, and is then unreliable."]}, "run_times": {"relaxation_and_ground_state": ["The learned potential PET-OMat, first guess at the structure, which DFT may not use (18 atoms): 11 s on 4 vCPUs (AMD EPYC).", "Our DFT code, r²SCAN single point, 2 runs (18 atoms, spin-polarised): 13 s (36 k-points) and 15 s (32 k-points) on 4 vCPUs (AMD EPYC).", "Our DFT code, r²SCAN single point, 16 runs (spin-polarised): from 7 s (18 atoms, 96 k-points, light settings) to 2.4 min (36 atoms, 168 k-points) on 16 vCPUs, summing to 9.5 min.", "Our DFT code, r²SCAN relaxation, 2 runs (18 atoms, spin-polarised, 7 steps): 16 s (60 k-points) and 55 s (144 k-points) on 16 vCPUs.", "Our DFT code, r²SCAN single point with band energies (36 atoms, 168 k-points, bands at 216 k-points, spin-polarised): 7.4 min on 16 vCPUs (Intel Xeon).", "Our DFT code, r²SCAN single point with density of states (36 atoms, 32 k-points, 256-point k-mesh for the density of states, spin-polarised): 3.5 min on 16 vCPUs (Intel Xeon).", "Our DFT code, r²SCAN+SOC single point with density of states (36 atoms, 32 k-points, 256-point k-mesh for the density of states): 34 min on 16 vCPUs (AMD EPYC).", "Together these used 15 vCPU-hours."]}}